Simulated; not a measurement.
{"formula": "Rb4Ag2SbAs", "space_group": "Amm2", "property": "Bader charges", "method": {"name": "r²SCAN+rVV10, with Bader's analysis of the density", "program": "our DFT code", "known_error": "In our tests on over 100 crystals, our DFT code's and VASP's mean charges of an element differed by 0.01 e in the median, and by about 0.3 e at most, in perchlorates, where our DFT code's match a calculation with all the electrons."}, "notes": ["A Bader charge is not an oxidation state: in a salt it's usually smaller, and in an alloy it also counts how the atoms share the space.", "Our own script averages the atoms' charges, and gives any maximum of the density on a bond between two like atoms of a non-metal or metalloid to those atoms.", "The values leave out spin–orbit coupling.", "The remaining notes are on the crystal's structure and ground state.", "The gap in r²SCAN+rVV10 is typically 20 to 30% too narrow, by our tests."], "structure": {"cell": {"a": 6.325, "b": 10.658, "c": 8.195}, "sites": [["Rb", "4d", 0, 0.165, 0], ["Rb", "4e", 0.5, 0.1752, 0.2927], ["Ag", "4c", 0.264, 0, 0.6634], ["Sb", "2a", 0, 0, 0.4063], ["As", "2b", 0.5, 0, 0.9136]], "relaxed_in": "r²SCAN+rVV10", "starting_structure": "a calculated one from the Open Quantum Materials Database"}, "values": {"mean_charges_e": {"Rb": 0.72, "Ag": -0.3, "Sb": -1.1, "As": -1.19}, "mean_basin_volumes_Å3": {"Rb": 30.4, "Ag": 32.4, "Sb": 48.9, "As": 41.0}}, "ground_state": {"method": "r²SCAN+rVV10", "program": "our DFT code", "energy_above_hull_meV_per_atom": 2, "magnetic_order": "none"}, "run_times": {"this_property": ["Our DFT code, r²SCAN+rVV10 single point with Bader charges (8 atoms, 144 k-points): 71 s on 4 vCPUs (Intel Xeon)."]}}